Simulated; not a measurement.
{"what": "The least recoil energy that knocks HfBr off a surface, as in sputtering and in the ion step of plasma atomic layer etching", "surface": "amorphous HfO₂ with 6.7 OH per nm², then modified (OH replaced by Br: 6 in the cell, or 5.0 per nm²)", "kick": "It's given to the group HfBr, led by its Hf, with ligands that it shared with its neighbours, along the outward normal. All its atoms get the same velocity, whereas a real collision usually hits one. Of a recoil of the Hf alone, only 69% would be the motion of the group as a whole, so its threshold could be quite different.", "series": "Other records change the material, its ending, the modifier, its coverage, the kicked atoms or the angle.", "method": "Born–Oppenheimer molecular dynamics in plane-wave PAW DFT, with r²SCAN in VASP, a cutoff of 400 eV and no dipole correction. It has Γ alone, Gaussian smearing of 0.08 eV, whose free energy it follows, and the PAW files Br, H, Hf_pv and O.", "search": "The kicked atoms are given one common velocity, and the rest start still, at 0 K. Velocity Verlet moves them on VASP's forces, with no thermostat and a time step that keeps each move under about 0.1 Å. As bonds stretch, the electrons are solved again from spin-polarised starts, and a lower state is taken. A trial near the threshold then goes back to about where that state became the lower. The energy that it still gains is added to the outward motion of the kicked atoms and their ligands. A trial ends once the leading atom has turned back, or has come clear, with whatever it carries, by 2.5 Å more than the covalent radii's sum and at least 4 Å, or by 0.8 Å less once it's over the whole slab and pulled by under 0.2 eV/Å. One that does neither in 1.6 ps or 700 steps, or that nears the slab's next image, counts as not leaving. One that is clear counts as leaving if it has energy to spare. That is its kinetic energy along the normal, less the binding that remains and the numerical drift of the total energy, of which a hot molecule, or one with atoms that weren't kicked, is charged only its rise's share. The binding comes from the slab and the fragment calculated apart, each neutral and as it stands. Kicks are tried until one that takes it off and one that doesn't lie within 6%. That assumes that a stronger kick never does less, which can fail where the atom runs into others or can take them with it. Where that seemed likely, a weaker kick was tried too.", "limits": "This is one site and one direction, and counts only the first flight. What leaves is taken to be neutral, and the electrons stay in their lowest state that was found. Their total spin is free to change, which a real flight may be too quick for, and would then cost more. There are no vibrations, which would spread the threshold, and no spin–orbit coupling, which would lower it for a heavy open-shell atom. It isn't the ion energy at which sputtering begins, since an ion passes on only part of its energy, and that has to be turned outwards.", "check_against_measurements": "Three thresholds in r²SCAN were checked against electron-beam damage. A threshold's largest part is the energy to free an atom, which was checked by 24 elements' cohesive energies, without zero-point or spin–orbit terms. In r²SCAN those are a mean of 0.36 eV (6%) off, and the differences between elements 0.51 eV (25%), of which 94% have the right sign. The three thresholds meet the marks that were set beforehand, and those differences miss theirs, of 20%. Neither check has a surface of this sort, so it's unchecked.", "slab": "Hf₂₈Br₆H₈O₅₇, over 119 Å². The slab was cut from a glass that the learned potential PET-MAD-S 1.6 quenched from the melt, and that r²SCAN+rVV10 relaxed to zero stress. Its lower part is held, and carries three split water molecules. That potential placed the water, and annealed the slab, and r²SCAN+rVV10 then chose among several forms. Of the surface before its modification: This is one patch of 1.2 nm² of one glass, whose sites differ from each other and from other patches'. The modified layer is the lowest, in r²SCAN+rVV10 in our DFT code, of those that learned potentials proposed after 6,835 trial structures. A plasma leaves a layer that is less ordered, and often thicker. Its lattice is r²SCAN+rVV10's, from our DFT code. Its free atoms were relaxed in r²SCAN in VASP, to a largest force of 0.03 eV/Å.", "threshold_in_r²SCAN": {"eV": 22.7, "between_eV": [22.13, 23.35], "found": "as the middle of those two kicks, to within 2.7%", "the_Hf_leaves_just_above_it_as": "HfBr₂O"}, "the_kicked_atoms": {"about": "In r²SCAN, before the kick. Bonds are judged by distance, up to 1.25 times the covalent radii's sum, but none is counted between a compound's cations, and only one for an H on a non-metal. Bader's charges scatter by about 0.1 e between like atoms.", "kicked_mass_Da": 258.4, "depth_of_the_Hf_under_the_highest_atom_Å": 3.79, "bonds_to_the_rest_Å": {"Hf–O": [1.97, 1.98, 2.04, 2.2], "Hf–Br": [2.95, 3.05], "Br–Hf": [2.77]}, "bonds_within_the_group_Å": {"Hf–Br": [2.77]}, "in_the_way": "Going straight, a kicked Hf would pass 2.41 Å from Br 97. They're 2.95 Å apart at rest, and their covalent radii sum to 2.95. So it probably has to squeeze past, and the threshold may not be a measure of its bonds alone.", "Bader_charges_e": {"the_kicked_Hf": 2.52, "the_whole_group": 1.9, "mean_of_the_atoms_that_hold_it": {"Br": -0.64, "Hf": 2.6, "O": -1.3}}, "the_slab's_gap_on_these_k_points_eV": 4.01}, "frozen_removal_energy": {"about": "The energy to take the kicked atoms far away with every atom frozen, theirs and the slab's, as single points on the r²SCAN structure. The slab and the free atoms are each neutral, and each the lowest that a few starting spins led to. The other methods start from r²SCAN's electronic states, and only rVV10 has long-range dispersion. Nothing relaxes, so it's more than a desorption energy.", "eV": {"r²SCAN": 20.04, "r²SCAN+rVV10": 20.57, "PBEsol": 19.85, "RPBE": 17.27, "HSE06": 20.16}, "the_methods": "agree that it costs energy", "spread_eV": 3.3, "spread_%_of_r²SCAN's": 16.4, "moments_in_r²SCAN_μB": {"free HfBr": 1, "the slab that is left": 3.0}}, "trials_in_r²SCAN": [{"kick_eV": 22.13, "outcome": "the Hf was still attached when the time ran out", "after_fs": 657, "steps_calculated": 701, "highest_rise_of_the_group's_centre_Å": 6.49, "drift_of_the_total_energy_%_of_the_kick": 10.9}, {"kick_eV": 23.35, "outcome": "HfBr₂O leaves", "after_fs": 440, "steps_calculated": 398, "highest_rise_of_the_group's_centre_Å": 7.49, "binding_that_remains_eV": 0.12, "spare_eV": 2.17, "drift_of_the_total_energy_%_of_the_kick": 5.4}, {"kick_eV": 28.36, "outcome": "HfBr₂O leaves", "after_fs": 280, "steps_calculated": 281, "highest_rise_of_the_group's_centre_Å": 7.78, "kinetic_energy_along_the_normal_eV": 7.51, "binding_that_remains_eV": 0.02, "spare_eV": 7.17, "drift_of_the_total_energy_%_of_the_kick": 3.7}], "the_slowest_flight_that_left": {"about": "In r²SCAN, after the kick of 23.35 eV. The rise, the kinetic energy and the pull are along the normal, for the centre of mass of the kicked atoms with any ligands that hung on them, less any that have broken away. Their moment is that within the PAW spheres, which hold only part of it.", "columns": ["fs", "rise_Å", "kinetic_energy_eV", "the_cell's_potential_energy_eV", "pull_back_eV_per_Å", "moment_μB"], "rows": [[13.3, 0.54, 20.92, 2.2, 6.99, 0.0], [26.8, 1.05, 17.17, 5.18, 7.23, 0.0], [40.3, 1.51, 14.26, 7.64, 5.05, 0.0], [55.99, 2.01, 12.29, 8.41, 3.16, 0.0], [73.33, 2.52, 11.45, 8.65, 0.06, 0.0], [90.14, 3.0, 10.58, 9.86, 3.58, 0.0], [109.54, 3.52, 8.39, 10.67, 3.79, 0.0], [129.96, 4.02, 7.79, 11.23, 3.64, 0.0], [152.54, 4.51, 4.88, 12.67, 5.2, 0.0], [180.38, 5.02, 3.65, 13.86, 6.15, 0.0], [214.61, 5.51, 2.38, 13.96, 3.52, 0.0], [254.49, 6.01, 1.99, 15.11, 2.84, 0.0], [300.75, 6.51, 0.97, 15.21, 1.82, 0.0], [366.8, 7.0, 0.43, 12.71, 2.19, 0.0]], "hardest_pull_eV_per_Å": 7.51, "at_a_rise_of_Å": 0.83, "as_HfBr₂O_comes_clear": {"angle_from_the_normal_deg": 21, "kinetic_energy_of_its_sideways_motion_eV": 0.38, "kinetic_energy_of_its_rotation_and_vibration_eV": 3.58, "kinetic_energy_of_the_slab_eV": 5.67, "largest_move_of_an_atom_of_the_slab_Å": 3.01}}, "tests_of_the_method": {"The frozen removal energy in r²SCAN on a shifted 2×2 mesh": {"eV": 20.1, "difference_eV": 0.06, "difference_%": 0.3}}, "structure": {"about": "In Å, with atoms counted from 0.", "cell": [[11.045, 0.0, 0.0], [-0.301, 10.819, 0.0], [0.0, 0.0, 27.8]], "symbols": ["O", "O", "O", "Hf", "Hf", "O", "O", "O", "Hf", "O", "Hf", "Hf", "O", "O", "O", "O", "O", "Hf", "O", "Hf", "Hf", "O", "O", "O", "O", "O", "O", "Hf", "O", "O", "Hf", "O", "Hf", "Hf", "O", "Hf", "O", "O", "O", "Hf", "O", "H", "H", "O", "H", "H", "O", "H", "H", "O", "Hf", "O", "O", "O", "O", "O", "Hf", "Hf", "O", "O", "Hf", "O", "O", "Hf", "O", "O", "O", "O", "Hf", "O", "Hf", "O", "Hf", "O", "O", "O", "O", "Hf", "O", "Hf", "O", "Hf", "Hf", "O", "O", "O", "Hf", "O", "O", "O", "Hf", "H", "H", "Br", "Br", "Br", "Br", "Br", "Br"], "positions": [[4.261, 1.958, 4.916], [9.528, 8.735, 4.066], [10.165, 4.413, 4.75], [1.026, 4.792, 4.981], [-0.088, 9.996, 4.558], [4.146, 7.474, 2.655], [6.901, 8.256, 4.61], [1.971, 3.436, 3.627], [3.057, 7.979, 4.209], [5.046, 4.194, 6.951], [2.333, 1.742, 4.914], [5.618, 2.347, 6.356], [9.872, 0.572, 5.287], [7.57, 2.533, 5.751], [1.544, 9.102, 3.87], [0.983, 5.385, 6.872], [2.018, 6.307, 4.3], [8.725, 8.243, 5.782], [9.403, 6.454, 6.39], [8.717, 4.309, 6.109], [5.617, 9.168, 6.042], [10.53, 9.066, 6.431], [4.279, 2.08, 8.061], [5.564, 0.263, 6.567], [1.72, 0.124, 5.932], [3.958, 7.954, 6.117], [6.887, 7.56, 6.973], [8.797, 1.012, 6.78], [7.66, 9.826, 6.836], [9.74, 2.813, 7.216], [-0.152, 6.857, 7.828], [7.726, 4.499, 7.956], [0.732, 10.249, 7.7], [0.517, 3.438, 7.92], [1.548, 3.061, 6.13], [6.206, 5.764, 7.69], [1.466, 8.172, 7.661], [6.846, 1.814, 8.203], [5.192, 9.052, 8.168], [3.387, 7.977, 8.179], [6.962, 5.309, 5.578], [6.879, 6.044, 4.958], [6.892, 8.544, 3.691], [1.034, 0.885, 3.479], [0.503, 1.544, 3.021], [2.618, 3.776, 3.006], [4.565, 9.685, 4.312], [4.377, 10.627, 4.22], [3.936, 6.808, 2.0], [4.175, 6.142, 8.397], [4.044, 3.925, 8.782], [9.383, 8.097, 8.794], [9.974, 0.171, 8.228], [10.333, 5.079, 8.684], [5.781, 4.345, 9.603], [2.819, 10.199, 8.578], [5.158, 0.302, 8.661], [7.37, 8.706, 8.748], [1.007, 1.47, 8.319], [3.781, 2.95, 10.758], [7.431, 3.191, 9.571], [-0.011, 3.12, 10.035], [0.42, 6.944, 9.939], [4.783, 5.355, 13.331], [6.733, 6.888, 9.429], [0.443, 9.909, 9.695], [4.395, 0.316, 10.588], [6.653, 10.426, 9.568], [10.752, 1.057, 9.941], [8.293, 4.765, 10.718], [10.336, 5.087, 10.696], [8.83, 1.748, 10.18], [2.242, 10.142, 10.702], [2.099, 4.035, 9.178], [6.523, 1.899, 11.025], [7.935, 8.678, 10.886], [3.028, 8.172, 10.236], [10.166, 8.588, 10.73], [6.274, 6.332, 12.628], [7.576, 6.623, 11.223], [5.677, 3.545, 12.914], [7.934, 0.232, 11.153], [4.8, 1.764, 11.972], [1.555, 1.169, 11.037], [9.589, 10.52, 11.283], [1.159, 5.101, 11.566], [1.799, 3.203, 11.099], [9.566, 6.806, 11.638], [3.784, 5.826, 11.492], [0.955, 8.696, 11.817], [1.928, 6.98, 11.418], [4.403, 6.045, 10.774], [6.643, 3.558, 12.831], [-0.786, 3.251, 12.882], [5.378, 5.415, 15.766], [6.885, 0.166, 13.525], [3.403, -0.229, 13.293], [2.87, 3.207, 13.666], [2.653, 6.941, 14.027]], "held_atoms": [0, 1, 2, 3, 4, 5, 6, 7, 8, 9, 10, 11, 12, 13, 14, 15, 16, 17, 18, 19, 20, 21, 22, 23, 24, 25, 26, 27, 28, 29, 30, 31, 32, 33, 34, 35, 36, 37, 38, 39, 40, 41, 42, 43, 44, 45, 46, 47, 48], "kicked_atoms": [82, 96], "direction_of_the_kick": [0, 0, 1], "moves_of_over_0.2_Å_by_the_end_of_the_trial_at_23.35_eV": {"O 59": [-0.07, 0.37, 0.14], "Hf 63": [0.06, 0.94, 0.46], "O 66": [0.0, -0.34, 0.14], "Hf 70": [-0.15, -0.14, -0.04], "O 71": [-0.01, -0.15, -0.16], "O 74": [0.18, 0.13, 0.14], "O 80": [0.61, -1.61, 5.15], "Hf 82": [0.58, 0.89, 7.4], "O 88": [0.0, 0.36, 0.49], "H 91": [-0.02, 0.04, 0.44], "H 92": [-2.06, -0.3, -1.47], "Br 93": [0.42, -0.22, 0.05], "Br 94": [0.69, 1.69, 0.06], "Br 95": [-2.9, 0.67, 7.14], "Br 96": [2.9, 4.26, 7.71], "Br 97": [2.68, 0.65, 1.2], "Br 98": [-0.33, -0.03, 0.5]}}, "run_times": ["r²SCAN relaxation in VASP (99 atoms): 842 s on 16 vCPUs (AMD EPYC).", "single point in VASP (r²SCAN), 6 runs (95 to 99 atoms): 312 to 2,746 s each on 16 vCPUs (AMD EPYC, Intel Xeon).", "single points of a free atom or molecule in VASP, in several spin states (r²SCAN), 3 runs (2 to 4 atoms): 179 to 324 s each on 16 vCPUs (AMD EPYC, Intel Xeon).", "a leg of a r²SCAN trajectory in VASP, 24 runs (99 atoms): 1,184 to 5,310 s each on 16 vCPUs (AMD EPYC, Intel Xeon).", "single points in VASP (r²SCAN, r²SCAN+rVV10, PBEsol, RPBE), 2 runs (97 to 99 atoms): 376 to 2,098 s each on 16 vCPUs (AMD EPYC).", "single points of a free atom or molecule in VASP, in several spin states (r²SCAN, r²SCAN+rVV10, PBEsol, RPBE) (2 atoms): 505 s on 16 vCPUs (AMD EPYC).", "r²SCAN single point in VASP, with Bader's charges by critic2 (99 atoms): 239 s on 16 vCPUs (AMD EPYC).", "single points in VASP (r²SCAN, HSE06), 2 runs (97 to 99 atoms): 973 to 7,974 s each on 16 vCPUs (AMD EPYC).", "single points of a free atom or molecule in VASP, in several spin states (r²SCAN, HSE06) (2 atoms): 343 s on 16 vCPUs (AMD EPYC)."]}